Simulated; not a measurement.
{"formula": "Cs4Ni3F10", "space_group": "Cmce", "property": "infrared spectrum", "method": {"name": "r²SCAN+U (U = 2.4 eV on Ni), from the harmonic vibrations at Γ and the Born charges, with those charges from Berry phases, and with the electronic permittivity in HSE06", "program": "dft", "known_error": "In our tests of r²SCAN on 200 measured infrared and Raman lines of 41 crystals, half of the frequencies were within 1.6% and nine in ten within 7%, soft ones worst, but no intensity was compared with a measurement; none of those tests was on a magnet."}, "notes": ["In our tests HSE06's electronic permittivity was 5% below the measured one in MnO, and 7 to 25% below PBEsol+U's in four oxides.", "By symmetry, the optical modes are 14Ag + 10B1g + 9B2g + 15B3g, seen in Raman spectra alone; 16B1u + 15B2u + 10B3u, seen in infrared spectra alone; and 10Au, seen in neither.", "Only a few kinds of bond are examined in naming a mode's motion, so it may also stretch others.", "The lines are at their harmonic, transverse frequencies. Stability away from Γ wasn't calculated. Intensities are areas, averaged over directions and for a mole of the formula as it's written. A relative one has the largest as 100, and is null where symmetry forbids the line. Brackets give the direction of the field that is absorbed. Only the main shares of the kinetic energy are given.", "The remaining notes are on the crystal's structure and ground state.", "In our tests on five chlorides and bromides, the gap in r²SCAN with a U was up to 1.5 eV too narrow. We have tested no fluoride, whose gap may be several eV too narrow.", "r²SCAN+U can choose the wrong magnetic order, or give one to a crystal that really has none."], "caution": "Some of these results are doubtful; see the notes after them.", "values": {"infrared_active_lines": 41, "strongest_line_cm-1": 388, "its_intensity_km_per_mol": 481, "total_intensity_km_per_mol": 2966, "highest_polar_longitudinal_frequency_cm-1": 482, "lines": [{"frequency_cm-1": 36, "symmetry": "B1u (∥ c)", "relative_intensity": 0, "raman_active": false, "kinetic_energy": "Cs 70%, F 17%"}, {"frequency_cm-1": 45, "symmetry": "Ag", "relative_intensity": null, "raman_active": true, "kinetic_energy": "Cs 76%, F 16%"}, {"frequency_cm-1": 46, "symmetry": "B1g", "relative_intensity": null, "raman_active": true, "kinetic_energy": "Cs 65%, F 19%, Ni 15%"}, {"frequency_cm-1": 46, "symmetry": "Au", "relative_intensity": null, "raman_active": false, "kinetic_energy": "Cs 79%"}, {"frequency_cm-1": 48, "symmetry": "B3g", "relative_intensity": null, "raman_active": true, "kinetic_energy": "Cs 95%"}, {"frequency_cm-1": 49, "symmetry": "B1u (∥ c)", "relative_intensity": 6, "raman_active": false, "kinetic_energy": "Cs 84%"}, {"frequency_cm-1": 50, "symmetry": "B2u (∥ b)", "relative_intensity": 0, "raman_active": false, "kinetic_energy": "Cs 98%"}, {"frequency_cm-1": 51, "symmetry": "Ag", "relative_intensity": null, "raman_active": true, "kinetic_energy": "Cs 96%"}, {"frequency_cm-1": 60, "symmetry": "B3g", "relative_intensity": null, "raman_active": true, "kinetic_energy": "Cs 97%"}, {"frequency_cm-1": 65, "symmetry": "B3u (∥ a)", "relative_intensity": 0, "raman_active": false, "kinetic_energy": "Cs 94%"}, {"frequency_cm-1": 65, "symmetry": "B2g", "relative_intensity": null, "raman_active": true, "kinetic_energy": "Cs 96%"}, {"frequency_cm-1": 71, "symmetry": "Au", "relative_intensity": null, "raman_active": false, "kinetic_energy": "Cs 92%"}, {"frequency_cm-1": 72, "symmetry": "B2u (∥ b)", "relative_intensity": 0, "raman_active": false, "kinetic_energy": "Cs 97%"}, {"frequency_cm-1": 72, "symmetry": "B1g", "relative_intensity": null, "raman_active": true, "kinetic_energy": "Cs 98%"}, {"frequency_cm-1": 72, "symmetry": "B1u (∥ c)", "relative_intensity": 6, "raman_active": false, "kinetic_energy": "Cs 76%"}, {"frequency_cm-1": 73, "symmetry": "B3g", "relative_intensity": null, "raman_active": true, "kinetic_energy": "Cs 97%"}, {"frequency_cm-1": 75, "symmetry": "Ag", "relative_intensity": null, "raman_active": true, "kinetic_energy": "Cs 95%"}, {"frequency_cm-1": 75, "symmetry": "B3g", "relative_intensity": null, "raman_active": true, "kinetic_energy": "Cs 92%"}, {"frequency_cm-1": 79, "symmetry": "B2g", "relative_intensity": null, "raman_active": true, "kinetic_energy": "Cs 99%"}, {"frequency_cm-1": 81, "symmetry": "B1u (∥ c)", "relative_intensity": 7, "raman_active": false, "kinetic_energy": "Cs 72%, F 17%"}, {"frequency_cm-1": 83, "symmetry": "B2u (∥ b)", "relative_intensity": 0, "raman_active": false, "kinetic_energy": "Cs 91%"}, {"frequency_cm-1": 84, "symmetry": "Ag", "relative_intensity": null, "raman_active": true, "kinetic_energy": "Cs 98%"}, {"frequency_cm-1": 93, "symmetry": "B1g", "relative_intensity": null, "raman_active": true, "kinetic_energy": "F 40%, Cs 34%, Ni 26%"}, {"frequency_cm-1": 96, "symmetry": "B2u (∥ b)", "relative_intensity": 3, "raman_active": false, "kinetic_energy": "F 71%, Ni 17%"}, {"frequency_cm-1": 97, "symmetry": "B2u (∥ b)", "relative_intensity": 25, "raman_active": false, "kinetic_energy": "Cs 37%, F 36%, Ni 27%"}, {"frequency_cm-1": 99, "symmetry": "Ag", "relative_intensity": null, "raman_active": true, "kinetic_energy": "F 63%, Cs 25%"}, {"frequency_cm-1": 99, "symmetry": "B3u (∥ a)", "relative_intensity": 22, "raman_active": false, "kinetic_energy": "F 44%, Cs 28%, Ni 28%"}, {"frequency_cm-1": 103, "symmetry": "B1u (∥ c)", "relative_intensity": 7, "raman_active": false, "kinetic_energy": "Cs 36%, F 35%, Ni 29%"}, {"frequency_cm-1": 111, "symmetry": "B2g", "relative_intensity": null, "raman_active": true, "kinetic_energy": "F 95%"}, {"frequency_cm-1": 112, "symmetry": "B3g", "relative_intensity": null, "raman_active": true, "kinetic_energy": "Ni 46%, F 44%"}, {"frequency_cm-1": 114, "symmetry": "B3u (∥ a)", "relative_intensity": 7, "raman_active": false, "kinetic_energy": "F 58%, Ni 25%, Cs 16%"}, {"frequency_cm-1": 116, "symmetry": "B1g", "relative_intensity": null, "raman_active": true, "kinetic_energy": "F 97%"}, {"frequency_cm-1": 118, "symmetry": "Au", "relative_intensity": null, "raman_active": false, "kinetic_energy": "F 62%, Ni 23%"}, {"frequency_cm-1": 122, "symmetry": "B2u (∥ b)", "relative_intensity": 2, "raman_active": false, "kinetic_energy": "Ni 52%, F 45%"}, {"frequency_cm-1": 126, "symmetry": "Au", "relative_intensity": null, "raman_active": false, "kinetic_energy": "F 69%, Ni 17%"}, {"frequency_cm-1": 127, "symmetry": "Ag", "relative_intensity": null, "raman_active": true, "kinetic_energy": "F 68%, Ni 24%"}, {"frequency_cm-1": 130, "symmetry": "B3g", "relative_intensity": null, "raman_active": true, "kinetic_energy": "F 81%"}, {"frequency_cm-1": 136, "symmetry": "B1u (∥ c)", "relative_intensity": 3, "raman_active": false, "kinetic_energy": "F 73%, Ni 25%"}, {"frequency_cm-1": 144, "symmetry": "B3u (∥ a)", "relative_intensity": 2, "raman_active": false, "kinetic_energy": "F 87%"}, {"frequency_cm-1": 151, "symmetry": "B2g", "relative_intensity": null, "raman_active": true, "kinetic_energy": "F 90%"}, {"frequency_cm-1": 163, "symmetry": "B2g", "relative_intensity": null, "raman_active": true, "kinetic_energy": "F 85%"}, {"frequency_cm-1": 164, "symmetry": "B1g", "relative_intensity": null, "raman_active": true, "kinetic_energy": "F 99%"}, {"frequency_cm-1": 164, "symmetry": "B1u (∥ c)", "relative_intensity": 1, "raman_active": false, "kinetic_energy": "Ni 60%, F 40%"}, {"frequency_cm-1": 170, "symmetry": "B3g", "relative_intensity": null, "raman_active": true, "kinetic_energy": "F 61%, Ni 38%"}, {"frequency_cm-1": 172, "symmetry": "B1g", "relative_intensity": null, "raman_active": true, "kinetic_energy": "F 89%"}, {"frequency_cm-1": 173, "symmetry": "Au", "relative_intensity": null, "raman_active": false, "kinetic_energy": "F 96%"}, {"frequency_cm-1": 179, "symmetry": "B3u (∥ a)", "relative_intensity": 2, "raman_active": false, "kinetic_energy": "F 99%"}, {"frequency_cm-1": 181, "symmetry": "B2u (∥ b)", "relative_intensity": 1, "raman_active": false, "kinetic_energy": "F 52%, Ni 47%"}, {"frequency_cm-1": 183, "symmetry": "Ag", "relative_intensity": null, "raman_active": true, "kinetic_energy": "F 76%, Ni 23%"}, {"frequency_cm-1": 196, "symmetry": "B3u (∥ a)", "relative_intensity": 14, "raman_active": false, "kinetic_energy": "F 51%, Ni 49%"}, {"frequency_cm-1": 196, "symmetry": "Au", "relative_intensity": null, "raman_active": false, "kinetic_energy": "F 76%, Ni 24%"}, {"frequency_cm-1": 203, "symmetry": "B1u (∥ c)", "relative_intensity": 11, "raman_active": false, "kinetic_energy": "F 81%, Ni 19%"}, {"frequency_cm-1": 212, "symmetry": "B2g", "relative_intensity": null, "raman_active": true, "kinetic_energy": "F 96%"}, {"frequency_cm-1": 220, "symmetry": "B3g", "relative_intensity": null, "raman_active": true, "kinetic_energy": "F 84%, Ni 16%"}, {"frequency_cm-1": 222, "symmetry": "Au", "relative_intensity": null, "raman_active": false, "kinetic_energy": "F 58%, Ni 41%"}, {"frequency_cm-1": 223, "symmetry": "B2u (∥ b)", "relative_intensity": 1, "raman_active": false, "kinetic_energy": "F 64%, Ni 36%"}, {"frequency_cm-1": 226, "symmetry": "B3g", "relative_intensity": null, "raman_active": true, "kinetic_energy": "F 82%, Ni 18%"}, {"frequency_cm-1": 230, "symmetry": "Ag", "relative_intensity": null, "raman_active": true, "kinetic_energy": "F 80%, Ni 20%"}, {"frequency_cm-1": 231, "symmetry": "B1g", "relative_intensity": null, "raman_active": true, "kinetic_energy": "F 72%, Ni 28%"}, {"frequency_cm-1": 248, "symmetry": "Ag", "relative_intensity": null, "raman_active": true, "kinetic_energy": "Ni 51%, F 48%"}, {"frequency_cm-1": 252, "symmetry": "B3u (∥ a)", "relative_intensity": 28, "raman_active": false, "kinetic_energy": "F 86%"}, {"frequency_cm-1": 253, "symmetry": "B1u (∥ c)", "relative_intensity": 0, "raman_active": false, "kinetic_energy": "F 74%, Ni 26%"}, {"frequency_cm-1": 254, "symmetry": "B1g", "relative_intensity": null, "raman_active": true, "kinetic_energy": "F 98%"}, {"frequency_cm-1": 256, "symmetry": "B1u (∥ c)", "relative_intensity": 33, "raman_active": false, "kinetic_energy": "F 52%, Ni 47%"}, {"frequency_cm-1": 256, "symmetry": "B2g", "relative_intensity": null, "raman_active": true, "kinetic_energy": "F 76%, Ni 24%"}, {"frequency_cm-1": 258, "symmetry": "Au", "relative_intensity": null, "raman_active": false, "kinetic_energy": "F 89%"}, {"frequency_cm-1": 259, "symmetry": "B2g", "relative_intensity": null, "raman_active": true, "kinetic_energy": "F 69%, Ni 31%", "motion": "stretches Ni–F"}, {"frequency_cm-1": 260, "symmetry": "B2u (∥ b)", "relative_intensity": 6, "raman_active": false, "kinetic_energy": "F 94%"}, {"frequency_cm-1": 266, "symmetry": "B2u (∥ b)", "relative_intensity": 10, "raman_active": false, "kinetic_energy": "F 59%, Ni 40%"}, {"frequency_cm-1": 267, "symmetry": "B3u (∥ a)", "relative_intensity": 11, "raman_active": false, "kinetic_energy": "F 94%", "motion": "stretches Ni–F"}, {"frequency_cm-1": 268, "symmetry": "B3g", "relative_intensity": null, "raman_active": true, "kinetic_energy": "F 96%"}, {"frequency_cm-1": 272, "symmetry": "Ag", "relative_intensity": null, "raman_active": true, "kinetic_energy": "F 96%"}, {"frequency_cm-1": 278, "symmetry": "B1u (∥ c)", "relative_intensity": 0, "raman_active": false, "kinetic_energy": "F 89%"}, {"frequency_cm-1": 282, "symmetry": "Au", "relative_intensity": null, "raman_active": false, "kinetic_energy": "F 68%, Ni 31%", "motion": "stretches Ni–F"}, {"frequency_cm-1": 293, "symmetry": "B2u (∥ b)", "relative_intensity": 7, "raman_active": false, "kinetic_energy": "F 61%, Ni 38%"}, {"frequency_cm-1": 322, "symmetry": "B1u (∥ c)", "relative_intensity": 85, "raman_active": false, "kinetic_energy": "F 73%, Ni 27%", "motion": "stretches Ni–F"}, {"frequency_cm-1": 325, "symmetry": "B3g", "relative_intensity": null, "raman_active": true, "kinetic_energy": "F 95%", "motion": "stretches Ni–F"}, {"frequency_cm-1": 328, "symmetry": "B1g", "relative_intensity": null, "raman_active": true, "kinetic_energy": "F 96%", "motion": "stretches Ni–F"}, {"frequency_cm-1": 332, "symmetry": "B2g", "relative_intensity": null, "raman_active": true, "kinetic_energy": "F 86%", "motion": "stretches Ni–F"}, {"frequency_cm-1": 336, "symmetry": "Ag", "relative_intensity": null, "raman_active": true, "kinetic_energy": "F 95%", "motion": "stretches Ni–F"}, {"frequency_cm-1": 364, "symmetry": "Ag", "relative_intensity": null, "raman_active": true, "kinetic_energy": "F 73%, Ni 27%", "motion": "stretches Ni–F"}, {"frequency_cm-1": 365, "symmetry": "B3g", "relative_intensity": null, "raman_active": true, "kinetic_energy": "F 78%, Ni 22%", "motion": "stretches Ni–F"}, {"frequency_cm-1": 367, "symmetry": "B2u (∥ b)", "relative_intensity": 76, "raman_active": false, "kinetic_energy": "F 73%, Ni 27%", "motion": "stretches Ni–F"}, {"frequency_cm-1": 379, "symmetry": "B3u (∥ a)", "relative_intensity": 16, "raman_active": false, "kinetic_energy": "F 76%, Ni 23%", "motion": "stretches Ni–F"}, {"frequency_cm-1": 383, "symmetry": "Au", "relative_intensity": null, "raman_active": false, "kinetic_energy": "F 66%, Ni 34%", "motion": "stretches Ni–F"}, {"frequency_cm-1": 384, "symmetry": "B1u (∥ c)", "relative_intensity": 25, "raman_active": false, "kinetic_energy": "F 72%, Ni 28%", "motion": "stretches Ni–F"}, {"frequency_cm-1": 386, "symmetry": "B1g", "relative_intensity": null, "raman_active": true, "kinetic_energy": "F 87%", "motion": "stretches Ni–F"}, {"frequency_cm-1": 388, "symmetry": "B3u (∥ a)", "relative_intensity": 100, "raman_active": false, "kinetic_energy": "F 80%, Ni 20%", "motion": "stretches Ni–F"}, {"frequency_cm-1": 404, "symmetry": "B2u (∥ b)", "relative_intensity": 2, "raman_active": false, "kinetic_energy": "F 70%, Ni 30%", "motion": "stretches Ni–F"}, {"frequency_cm-1": 413, "symmetry": "B1u (∥ c)", "relative_intensity": 10, "raman_active": false, "kinetic_energy": "F 71%, Ni 29%", "motion": "stretches Ni–F"}, {"frequency_cm-1": 419, "symmetry": "B3g", "relative_intensity": null, "raman_active": true, "kinetic_energy": "F 74%, Ni 26%", "motion": "stretches Ni–F"}, {"frequency_cm-1": 426, "symmetry": "Ag", "relative_intensity": null, "raman_active": true, "kinetic_energy": "F 91%", "motion": "stretches Ni–F"}, {"frequency_cm-1": 428, "symmetry": "B2u (∥ b)", "relative_intensity": 49, "raman_active": false, "kinetic_energy": "F 78%, Ni 22%", "motion": "stretches Ni–F"}, {"frequency_cm-1": 428, "symmetry": "B1u (∥ c)", "relative_intensity": 14, "raman_active": false, "kinetic_energy": "F 74%, Ni 26%", "motion": "stretches Ni–F"}, {"frequency_cm-1": 431, "symmetry": "B3g", "relative_intensity": null, "raman_active": true, "kinetic_energy": "F 100%", "motion": "stretches Ni–F"}, {"frequency_cm-1": 447, "symmetry": "Ag", "relative_intensity": null, "raman_active": true, "kinetic_energy": "F 87%", "motion": "stretches Ni–F"}, {"frequency_cm-1": 448, "symmetry": "B2u (∥ b)", "relative_intensity": 22, "raman_active": false, "kinetic_energy": "F 65%, Ni 35%", "motion": "stretches Ni–F"}, {"frequency_cm-1": 479, "symmetry": "B1u (∥ c)", "relative_intensity": 3, "raman_active": false, "kinetic_energy": "F 87%", "motion": "stretches Ni–F"}, {"frequency_cm-1": 482, "symmetry": "B3g", "relative_intensity": null, "raman_active": true, "kinetic_energy": "F 92%", "motion": "stretches Ni–F"}]}, "structure": {"cell": {"a": 6.146, "b": 14.472, "c": 13.717}, "sites": [["Cs", "8f", 0, 0.0467, 0.3609], ["Cs", "8f", 0, 0.2457, 0.1123], ["Ni", "4a", 0, 0, 0], ["Ni", "8f", 0, 0.1172, 0.8461], ["F", "8e", 0.25, 0.3883, 0.25], ["F", "8f", 0, 0.0264, 0.1437], ["F", "8f", 0, 0.2489, 0.3507], ["F", "16g", 0.2135, 0.0987, 0.9612]], "relaxed_in": "r²SCAN+U (U = 2.4 eV on Ni)", "starting_structure": "a measured one from the Crystallography Open Database"}, "ground_state": {"method": "r²SCAN+U", "program": "dft", "energy_above_hull_meV_per_atom": 0, "magnetic_order": "antiferromagnetic"}, "notes_on_the_results": {"notes": ["The second strongest line, at 322 cm⁻¹, is 85% as strong as the strongest, so a small error could make them change places.", "The Born charges, as means over directions and each element's atoms, are 1.37 for Cs, 2.04 for Ni and −1.16 for F. A line's dipole needn't follow from the mean Born charges, since their principal values run from −1.77 to −0.85 for F."]}, "run_times": {"this_property": ["r²SCAN+U finite-difference Γ-point phonons with their ground state (34 atoms, 16 k-points, spin-polarised): 21 min on 16 vCPUs (Intel Xeon).", "r²SCAN+U single point with Berry-phase polarisation, 32 runs (34 atoms, 32 k-points, spin-polarised): 19 to 79 s each on 16 vCPUs, summing to 27 min.", "HSE06 single point (34 atoms, 6 k-points, spin-polarised): 65 s on 16 vCPUs (Intel Xeon).", "HSE06 DFPT permittivity and Born charges with their ground state (34 atoms, 6 k-points, further k-points of its own for the field's response, spin-polarised): 11 min on 32 vCPUs (Intel Xeon).", "Together these used 19 vCPU-hours."]}}